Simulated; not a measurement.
{"formula": "LiSr3Be3(BO3)3F4", "space_group": "R3m", "property": "orbital make-up of the electronic states", "method": {"name": "r²SCAN, with Löwdin's projections of the states", "program": "our DFT code", "known_error": "In our tests on 61 crystals, our DFT code and VASP agreed within 0.05 eV on a centre and 1 point on a share nine times in ten, but another choice of orbitals often changes a share by 10 to 60% of itself, and typically moves a centre by 0.1 eV, or by 0.3 for an early metal's d and 0.7 for a metal's p."}, "notes": ["Our DFT code projects the states on free atoms' orbitals, made orthogonal by Löwdin's method, and our own script averages over energy, so counts and shares are approximate.", "A shell's centre is the mean energy of the middle 80% of its filled states, over all its element's atoms, and its marks are the means around their 10% and 90% points. Its count includes its share of the bonds, so a formally empty shell has one too.", "What a shell has below the lowest energy that is counted, as in the 2s bands of N, O and F, is left out, so its count can be short.", "Energies are from the valence-band top, and states are counted down to −12 eV. A shell may have gaps between its marks, so its centre is a mean and needn't be a level. Weight in a distant band can pull a mark far out, and the centre too.", "The shares of the highest filled and the lowest empty state are means over any states that are degenerate with them. Those within 0.3 eV can differ, since a flatter band nearby can outweigh that state.", "The empty d shell of Sr is projected on for the shares, and not for the counts.", "The d shell of Sr is wide enough to take in part of the neighbours' states, so its weight in the filled states can be too high.", "The remaining notes are on the crystal's structure and ground state.", "The gap in r²SCAN is typically 20 to 30% too narrow, by our tests."], "caution": "Some of these results are doubtful; see the notes after them.", "values": {"filled_shells": {"B 2p": {"electrons_per_atom": 1.1, "centre_eV": -4.3, "lower_mark_eV": -5.7, "upper_mark_eV": -2.6}, "O 2p": {"electrons_per_atom": 5.0, "centre_eV": -2.59, "lower_mark_eV": -5.8, "upper_mark_eV": -0.6}, "F 2p": {"electrons_per_atom": 5.7, "centre_eV": -3.71, "lower_mark_eV": -6.4, "upper_mark_eV": -2.8}}, "shares_within_0.3_eV_of_the_valence_band_top_percent": {"O 2p": 96, "Sr 4d": 2, "the rest": 2}, "shares_within_0.3_eV_of_the_conduction_band_bottom_percent": {"B 2p": 2, "O 2p": 2, "Sr 4d": 1, "F 2p": 1, "the rest": 94}, "shares_of_the_highest_filled_state_percent": {"O 2p": 97, "Sr 4d": 1, "the rest": 2}, "shares_of_the_lowest_empty_state_percent": {"B 2p": 2, "O 2p": 1, "the rest": 97}}, "structure": {"cell": {"a": 10.45, "c": 8.321}, "sites": [["Li", "3a", 0, 0, -0.0008], ["Sr", "9b", 0.1329, 0.8671, 0.7229], ["Be", "9b", 0.2427, 0.7573, 0.0248], ["B", "9b", 0.1569, 0.8431, 0.2509], ["O", "9b", 0.2315, 0.7685, 0.2139], ["O", "18c", 0.0066, 0.2449, 0.2705], ["F", "3a", 0, 0, 0.3261], ["F", "9b", 0.2449, 0.7551, 0.562]], "relaxed_in": "r²SCAN", "starting_structure": "a calculated one from the Materials Cloud three-dimensional crystals database, as copied in the data set Massive Atomic Diversity"}, "ground_state": {"method": "r²SCAN", "program": "our DFT code", "energy_above_hull_meV_per_atom": 50, "magnetic_order": "none"}, "notes_on_the_results": {"notes": ["The rest of the states lies in shells that aren't named, such as most elements' outer s, or in no orbital, as between the atoms. At the conduction-band bottom it is so large that the named shells are a poor description. Most metals' empty p shells aren't projected on, so their neighbours' counts and shares take in part of that weight."]}, "run_times": {"this_property": ["Our DFT code, r²SCAN single point with density of states, 2 runs (23 atoms, 4×4×4 k-mesh, 9×9×9 k-mesh for the density of states): 27 to 29 s each on 16 vCPUs (AMD EPYC).", "Of these, the runs added for the analysis of the shells (methods run: r²SCAN) used 7.2 vCPU-minutes.", "Of these, the runs added for the analysis of the band edges (methods run: r²SCAN) used 7.7 vCPU-minutes.", "A calculation may also rest on runs that weren't added for it."]}}